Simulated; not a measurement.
{"formula": "Mg(NO3)3", "space_group": "Cc", "property": "band gap", "method": {"name": "HSE06, without phonons or spin–orbit coupling", "program": "dft", "known_error": "We have no test on such magnets, and in our tests on 44 magnetic insulators of 3d metals HSE06 missed the measured gap by 0.7 eV on average."}, "notes": ["The least direct gap is taken within one spin.", "Coordinates of k are in the reciprocal axes of the conventional cell.", "The remaining notes are on the crystal's structure and ground state.", "r²SCAN can give a metal moments that are too large, or that the real one lacks, and can choose the wrong order."], "caution": "The crystal's structure or ground state is in some doubt; see the notes after the results.", "structure": {"cell": {"a": 13.819, "b": 6.774, "c": 8.842, "beta": 122.26}, "sites": [["Mg", "4a", 0, 0.2199, 0], ["N", "4a", 0.0671, 0.1684, 0.7185], ["N", "4a", 0.2491, 0.3878, 0.2039], ["N", "4a", 0.432, 0.0399, 0.7252], ["O", "4a", 0.0256, 0.1051, 0.8052], ["O", "4a", 0.0565, 0.0692, 0.5924], ["O", "4a", 0.1179, 0.3276, 0.7572], ["O", "4a", 0.1736, 0.2707, 0.1828], ["O", "4a", 0.2382, 0.5094, 0.582], ["O", "4a", 0.3382, 0.4017, 0.3563], ["O", "4a", 0.3603, 0.0629, 0.1023], ["O", "4a", 0.4681, 0.0029, 0.3857], ["O", "4a", 0.4718, 0.1928, 0.6979]], "relaxed_in": "r²SCAN", "starting_structure": "a calculated one from the Alexandria database"}, "values": {"band_gap_eV": 0.26, "gap_type": "indirect, but nearly direct", "valence_top_at": "zone-boundary point k = (0.5, 0.5, −0.5)", "conduction_bottom_at": "Γ", "least_direct_gap_eV": 0.27, "least_direct_gap_at": "Γ", "sizes_of_the_largest_moments_within_atomic_spheres_μB": {"O": 0.21}}, "ground_state": {"method": "r²SCAN", "program": "dft", "energy_above_hull_meV_per_atom": 94, "band_gap_eV": 0.0, "magnetic_order": "ferromagnetic", "kind_of_order_is_decided_in_this_method": false}, "notes_on_the_results": {"notes": ["Both edges belong to the minority spin.", "The remaining notes are on the crystal's structure and ground state.", "The magnetic order is undecided, since a rougher run with opposed spins, which are slight within the atomic spheres, ended near or below parallel spins and wasn't followed up.", "The ground state's Fermi level lies about 0.1 eV below a gap of about 3.6 eV, with 2 holes between them for every 26 atoms. The crystal's carriers and moments are those of holes in its anions' p bands. A functional without exact exchange spreads such holes too far, and so can a hybrid on the same symmetric structure. A real crystal would probably trap them, on single anions or in bonds between two, and not be a magnetic metal."]}, "run_times": {"this_property": ["HSE06 single point with band energies, 2 runs (26 atoms, 45 k-points, spin-polarised): 96 s (bands at 5 k-points) and 1.7 min (bands at 13 k-points) on 16 vCPUs (AMD EPYC)."]}}